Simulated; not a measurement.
{"formula": "CaAu2F12", "space_group": "P-4m2", "property": "surface energy and band edges", "of": {"face": "(1 1 0)", "termination": "half a plane of Ca, with 2 F at 0.22 Å beneath it as cut"}, "method": {"name": "r²SCAN+rVV10 on a slab", "program": "dft"}, "notes": ["The cut leaves half of one plane on each side, and a face that ends in a whole plane can have very different values.", "The cut breaks 7.3 Ca–F (2.48 Å) bonds per nm², for the two new faces together.", "The slab is bare and stoichiometric. A learned potential (PET-OMat) chose its cut and starting positions, from which r²SCAN+rVV10 relaxed it, with its middle held.", "The values leave out spin–orbit coupling.", "The remaining notes are on the crystal's structure and ground state.", "A real form can lie above another if it is made at high pressure or temperature. DFT can also misrank two forms, as r²SCAN puts rutile above anatase, and hcp Co above bcc.", "In our tests on compounds of Rh, Ir, Pd, Pt or Au with oxygen or a halogen, the gap in r²SCAN+rVV10 was typically 30 to 50% narrower than HSE06's, which may itself be too wide."], "caution": "Some of these results are doubtful; see the notes after them.", "values": {"surface_energy_J_per_m2": null, "ionisation_energy_eV": null, "electron_affinity_eV": null}, "structure": {"cell": {"a": 6.015, "c": 6.465}, "sites": [["Ca", "1a", 0, 0, 0], ["Au", "2g", 0, 0.5, 0.2391], ["F", "2g", 0, 0.5, 0.5316], ["F", "2g", 0, 0.5, 0.9435], ["F", "8l", 0.2066, 0.2579, 0.2282]], "relaxed_in": "r²SCAN+rVV10", "starting_structure": "a calculated one from the Materials Project", "slab": {"atoms": 90, "thickness_A": 12.8, "surface_cell": {"a": 8.51, "b": 12.93, "gamma": 90.0}}}, "ground_state": {"method": "r²SCAN+rVV10", "program": "dft", "energy_above_hull_meV_per_atom": 34, "magnetic_order": "none"}, "notes_on_the_results": {"notes": ["More than 3.5 Å below the face, neighbouring atoms move 1.9 Å against each other as the slab relaxes, so it may no longer be a piece of this crystal. So its figures are unreliable, and none is given as a value.", "The remaining notes are on the crystal's structure and ground state.", "The crystal lies 34 meV per atom above another structure of this formula, one built by analogy in space group C2."], "on_the_method": {"known_error": "None applies, since it gives no value."}}, "run_times": {"this_property": ["The learned potential PET-OMat, first guess at the structure, which DFT may not use (15 atoms): 10 s on 4 vCPUs (AMD EPYC).", "The learned potential PET-OMat, screening and relaxations of candidate slabs, 7 runs (at most 128 atoms): from 3.2 min (1 face) to 14 min (12 faces) on 16 vCPUs (AMD EPYC), summing to 42 min.", "r²SCAN+rVV10 single point, 16 runs: from 25 s (15 atoms, 891 k-points) to 9.2 min (135 atoms, 27 k-points, cell with vacuum) on 16 vCPUs (AMD EPYC), summing to 41 min.", "r²SCAN+rVV10 single point, 6 runs: from 10 s (15 atoms, 4×4×4 k-mesh) to 18 s (30 atoms, 36 k-points) on 4 vCPUs (AMD EPYC), summing to 90 s.", "r²SCAN+rVV10 relaxation in a fixed cell (90 atoms, 4 k-points, cell with vacuum, 15 steps): 2.2 min on 16 vCPUs (AMD EPYC).", "r²SCAN+rVV10 single point with band energies, 2 runs (15 atoms, bands at 1 k-point): 8 s (32 k-points) and 9 s (54 k-points) on 4 vCPUs (AMD EPYC).", "HSE06 single point with band energies, 2 runs (15 atoms, 54 k-points, bands at 1 k-point): 17 s each on 16 vCPUs (AMD EPYC).", "Together these used 23 vCPU-hours.", "These runs were for 6 cuts of its faces together."]}}